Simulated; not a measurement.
{"formula": "CaAl2O4", "space_group": "Pnma", "property": "Seebeck coefficient against doping and temperature", "of": {"carriers": "electrons"}, "method": {"name": "Boltzmann equation at a constant relaxation time, on HSE06's bands with spin–orbit coupling, as our own script fitted them to its levels and r²SCAN's", "program": "The DFT code and BoltzTraP2 26.3.1", "known_error": "In our only tests with gaps over 1 eV in r²SCAN, on three oxides and TiCoSb, whose gaps reach 2.2 eV, it fell short of all 14 measured coefficients, typically by a third. Our checks add no k-points between the lines that a note describes, so a value can occasionally be off by several times what they show, above all where many bands cross near an edge, as in a supercell."}, "notes": ["Each mass is that of one parabolic band with as many electrons and the same conductivity or Seebeck coefficient.", "The values without an axis are for grains of all orientations side by side.", "While one sign of carrier conducts, the coefficient depends on how the relaxation time changes with energy, and not on its length. The second set of values has scattering in proportion to the density of states, which in doped crystals missed measurements by more, nearly always falling short, and sometimes had the wrong sign.", "The highest power factor is sought among the dopings of 10¹⁷ to 10²¹ per cm³ that give the coefficient the carriers' own sign, and leave the Fermi level within 0.5 eV of the gap.", "Doping only moves the Fermi level in the static crystal's bands, which is crude at 10²¹ per cm³. Phonon drag and polarons are left out, and whether the crystal can be so doped or so heated isn't calculated.", "The remaining notes are on the crystal's structure and ground state.", "The measured crystal that matches it was made under high pressure, and may be only metastable at normal pressure.", "A real form can lie above another if it is made at high pressure or temperature. DFT can also misrank two forms, as r²SCAN puts rutile above anatase, and hcp Co above bcc.", "The gap in r²SCAN is typically 20 to 30% too narrow, by our tests."], "caution": "The crystal's structure or ground state is in some doubt; see the notes after the results.", "values": {"net_doping_per_cm3": [1e+18, 1e+19, 1e+20, 1e+21], "seebeck_coefficient_microvolt_per_K": {"300 K": [-492, -297, -123, -32], "600 K": [-585, -387, -199, -64], "900 K": [-640, -442, -250, -96]}, "seebeck_coefficient_with_scattering_by_density_of_states_microvolt_per_K": {"300 K": [-446, -252, -88, -9], "600 K": [-533, -336, -152, -24], "900 K": [-584, -386, -194, -44]}, "seebeck_coefficient_by_axis_microvolt_per_K": {"a": {"300 K": [-488, -293, -120, -21], "600 K": [-576, -378, -189, -35], "900 K": [-621, -423, -228, -52]}, "b": {"300 K": [-494, -298, -125, -37], "600 K": [-589, -392, -204, -74], "900 K": [-649, -451, -259, -110]}, "c": {"300 K": [-490, -294, -120, -23], "600 K": [-578, -380, -191, -43], "900 K": [-625, -427, -233, -64]}}, "conductivity_over_relaxation_time_1e18_per_ohm_m_s": {"300 K": [0.034, 0.34, 3.3, 29], "600 K": [0.033, 0.33, 3.2, 28], "900 K": [0.031, 0.31, 3.1, 27]}, "conductivity_over_relaxation_time_by_axis_1e18_per_ohm_m_s": {"a": {"300 K": [0.015, 0.15, 1.4, 10], "600 K": [0.014, 0.14, 1.3, 9.1], "900 K": [0.013, 0.13, 1.2, 8.1]}, "b": {"300 K": [0.063, 0.63, 6.3, 60], "600 K": [0.063, 0.63, 6.2, 60], "900 K": [0.062, 0.62, 6.2, 59]}, "c": {"300 K": [0.023, 0.23, 2.2, 16], "600 K": [0.021, 0.21, 2.1, 15], "900 K": [0.02, 0.19, 1.9, 14]}}, "fermi_level_above_the_conduction_band_bottom_eV": {"300 K": [-0.08, -0.02, 0.07, 0.33], "600 K": [-0.22, -0.1, 0.04, 0.32], "900 K": [-0.38, -0.2, -0.01, 0.3]}, "conductivity_mass_in_electron_masses": {"300 K": [0.83, 0.84, 0.85, 0.98], "600 K": [0.86, 0.86, 0.87, 1.0], "900 K": [0.9, 0.9, 0.91, 1.0]}, "seebeck_mass_in_electron_masses": {"300 K": [0.99, 0.99, 1.0, 1.1], "600 K": [1.0, 1.0, 1.0, 1.1], "900 K": [1.0, 1.0, 1.1, 1.1]}, "highest_power_factor_over_relaxation_time_1e10_W_per_m_K2_s": {"300 K": 5.0, "600 K": 14, "900 K": 26}, "doping_at_that_power_factor_per_cm3": {"300 K": 9e+19, "600 K": 3e+20, "900 K": 5e+20}, "seebeck_coefficient_at_that_power_factor_microvolt_per_K": {"300 K": -128, "600 K": -132, "900 K": -131}, "gap_of_these_bands_eV": 6.75}, "structure": {"cell": {"a": 8.907, "b": 2.867, "c": 10.314}, "sites": [["Ca", "4c", 0.2421, 0.25, 0.1559], ["Al", "4c", 0.0617, 0.25, 0.3891], ["Al", "4c", 0.0814, 0.25, 0.8973], ["O", "4c", 0.0774, 0.25, 0.5719], ["O", "4c", 0.2968, 0.25, 0.8466], ["O", "4c", 0.3857, 0.25, 0.5196], ["O", "4c", 0.4738, 0.25, 0.2845]], "relaxed_in": "r²SCAN", "starting_structure": "a measured one from the Crystallography Open Database"}, "ground_state": {"method": "r²SCAN", "program": "dft", "energy_above_hull_meV_per_atom": 32, "magnetic_order": "none"}, "notes_on_the_results": {"notes": ["The bands are r²SCAN's, corrected by a fit to HSE06's own levels at 38 k-points. Near the edges the fit misses a point that is left out of it by about 5 meV, on average.", "The bands have a gap of 6.75 eV, against a gap of 5.47 eV in r²SCAN with spin–orbit coupling.", "Within 0.3 eV of their bottom, the conduction bands have minima at Γ (one valley).", "The sums count the calculated bands' states within 1.2 eV of the band edges, with BoltzTraP2's limit on the Fermi function's argument (fd._FD_XMAX) set to 60. For the second set, our script finds the mean squared velocity at each energy in bins of 0.005 meV, on up to eight randomly shifted k-meshes.", "BoltzTraP2 interpolated the bands from 361 k-points that symmetry leaves distinct, and misses further points near the edges by about 1 meV. The crystal's lattice planes lie up to 10.3 Å apart, so each k-point near a band edge was put on a line of 12 across the zone, at right angles to those planes. As a check, the sums were repeated with lines of half as many, and with a Fourier series that is smoother from one line to the next, each time with other random shifts. That changes the given tables of Seebeck coefficients and conductivities by 4% or less, with a coefficient's size taken as at least 86 μV/K and at most 500.", "The remaining notes are on the crystal's structure and ground state.", "The crystal lies 32 meV per atom above another structure of this formula, one from the Materials Project in space group P2_1/m."]}, "run_times": {"this_property": ["r²SCAN+SOC single point with band energies, 7 runs (28 atoms, 40 k-points): from 21 s (bands at 8 k-points) to 3.8 min (bands at 69 k-points) on 16 vCPUs, summing to 9.8 min.", "Gaussian-process model of a hybrid's correction to the bands, 3 runs: 2 s each on 4 vCPUs, summing to 6 s.", "HSE06+SOC single point with band energies, 2 runs (28 atoms, 12 k-points, light settings): 3.4 min (bands at 12 k-points) and 3.6 min (bands at 18 k-points) on 16 vCPUs (AMD EPYC).", "BoltzTraP2, band interpolation and Boltzmann transport, 3 runs (28 atoms, 22 bands): from 28 s (262 irreducible k-points) to 30 s (361 irreducible k-points) on 4 vCPUs (AMD EPYC), summing to 88 s.", "BoltzTraP2, band interpolation and search for valleys (28 atoms, 22 bands, 160 irreducible k-points): 3 s on 4 vCPUs (AMD EPYC).", "Together these used 4.6 vCPU-hours."]}}